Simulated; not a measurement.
{"formula": "Ho5Ir4Si10", "space_group": "P4/mbm", "property": "Bader charges", "method": {"name": "r²SCAN, with Bader's analysis of the density", "program": "our DFT code", "known_error": "In our tests on ten compounds of lanthanides with 4f in the core, our DFT code's charge on the lanthanide was 0.03 to 0.08 e higher than VASP's, and no other element's differed by more."}, "notes": ["Sites are numbered by element in the order of the structure's list, and are given only where an element's atoms differ by 0.05 e or more.", "A Bader charge is not an oxidation state: in a salt it's usually smaller, and in an alloy it also counts how the atoms share the space.", "Our own script averages the atoms' charges, and gives any maximum of the density on a bond between two like atoms of a non-metal or metalloid to those atoms.", "Electrons between the atoms, as in an electride, count as an atom's unless the density has a maximum there.", "The values leave out spin–orbit coupling.", "The remaining notes are on the crystal's structure and ground state.", "Ho is calculated as trivalent, with its 4f electrons held in the core, so their moment and levels are left out. Its PAW file is pslibrary's, regenerated with an added f projector that was set by agreement with VASP.", "The ground state's values with spin–orbit coupling are our DFT code's without it, plus the changes that VASP finds in r²SCAN, since our DFT code can't add it with our PAW files that hold 4f electrons in the core."], "values": {"mean_charges_e": {"Ho": 1.62, "Ir": -2.09, "Si": 0.03}, "charges_of_unlike_sites_e": {"Ho1": 1.61, "Ho2": 1.67, "Ho3": 1.56, "Si1": -0.38, "Si2": 0.03, "Si3": 0.23}, "mean_basin_volumes_Å3": {"Ho": 15.2, "Ir": 23.7, "Si": 16.3}}, "structure": {"cell": {"a": 12.573, "c": 4.233}, "sites": [["Ho", "2a", 0, 0, 0], ["Ho", "4h", 0.1145, 0.6145, 0.5], ["Ho", "4h", 0.325, 0.825, 0.5], ["Ir", "8i", 0.0199, 0.2446, 0], ["Si", "4g", 0.4335, 0.9335, 0], ["Si", "8i", 0.1639, 0.7986, 0], ["Si", "8j", 0.0023, 0.157, 0.5]], "relaxed_in": "r²SCAN", "starting_structure": "a calculated one from the Materials Project"}, "ground_state": {"method": "r²SCAN", "program": "our DFT code", "energy_above_hull_meV_per_atom": 20, "magnetic_order_without_4f_moments": "none"}, "run_times": {"this_property": ["Our DFT code, r²SCAN single point with Bader charges (38 atoms, 144 k-points): 62 s on 16 vCPUs (AMD EPYC)."]}}